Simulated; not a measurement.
{"formula": "Sr3Hf2ZrAs6", "space_group": "C2/m", "property": "optical response and colour of a metal", "method": {"name": "r²SCAN", "program": "dft", "known_error": "In our tests on 21 metals, its reflectance near 633 nm missed the measured one by 4 percentage points in the median, but by 19 to 28 in copper, TiN and AuAl₂, and in an earlier test by 38 in VN."}, "notes": ["The spectrum is that of independent particles, without local fields or spin–orbit coupling. The free electrons' damping isn't calculated, but taken as 0.1 eV. The transitions between bands are smeared by 0.1 eV, and their lifetimes, which would smooth peaks and dips, are left out.", "A reflectance is a flat surface's at normal incidence, and the colour is that of its mirror reflection in daylight. They and ε are means over polarisations. The film is free-standing and has that mean ε, and the sunlight is AM1.5G. The sphere is far smaller than the wavelength, and a value for a range is a mean over photon energy. The dip is the lowest clear local minimum from 390 to 750 nm, and its place is only rough.", "The lowest plasmon is taken as the first energy at which ε₁ rises through zero with an ε₂ under 2, or under 5 if that zero is sharp. The strongest peak of energy loss can lie far higher. Over 8 eV ε₁ often grazes zero, so the plasmon can be many eV wide, and another zero could have counted. Its energy hasn't been tested against measurement."], "values": {"unscreened_plasma_energy_of_free_electrons_eV": 1.78, "least_unscreened_plasma_energy_over_polarisations_eV": 1.49, "polarisation_of_plasmon_and_onset": "in the direction in which the crystal conducts best", "lowest_plasmon_eV": 15.37, "interband_onset_eV": null, "reflectance_percent": {"450 nm": 27, "550 nm": 43, "633 nm": 44, "650 nm": 44}, "permittivity_at_633_nm": {"ε1": 3.6, "ε2": 14}, "dip_in_reflectance": {"wavelength_nm": 440, "reflectance_percent": 26}, "interband_ε2": {"0.5 eV": 1.1, "0.75 eV": 0.34, "1 eV": 6.1, "1.25 eV": 20, "1.5 eV": 20, "2 eV": 14, "3 eV": 5.9, "5 eV": 10}, "colour_CIELAB": {"L*": 70, "a*": -1, "b*": 18, "C*": 18}, "sunlight_absorbed_by_an_opaque_piece_percent": 59, "daylight_through_a_10_nm_film_percent": 41, "width_of_hyperbolic_range_eV": 0.0, "absorption_of_a_small_sphere_in_water_um2_per_um3": {"400 to 700 nm": 16, "700 to 1350 nm": 4.0}, "mean_interband_ε2_from_800_to_2500_nm": 9.8}, "structure": {"cell": {"a": 6.975, "b": 12.08, "c": 7.425, "beta": 108.24}, "sites": [["Sr", "2a", 0, 0, 0], ["Sr", "4g", 0, 0.3341, 0], ["Hf", "4h", 0, 0.1668, 0.5], ["Zr", "2d", 0, 0.5, 0.5], ["As", "4i", 0.2347, 0, 0.7108], ["As", "8j", 0.2382, 0.3322, 0.7113]], "relaxed_in": "r²SCAN", "starting_structure": "a calculated one from the Alexandria database"}, "ground_state": {"method": "r²SCAN", "program": "dft", "energy_above_hull_meV_per_atom": 0, "magnetic_order": "none"}, "notes_on_the_results": {"notes": ["The free electrons' plasma energy is 1.78 eV (1.9 along a, 1.9 along b and 1.5 perpendicular to the ab plane). The plasmon is given for light polarised in the direction in which the crystal conducts best. That polarisation's ε₁ first rises through zero at 0.46 eV, but with an ε₂ of 5.8 that is too damped to count as a plasmon. The lowest zero that is sharp, or has little loss, is the plasmon at 15.37 eV.", "Up to 8 eV, the mean ε₂ of the transitions between bands has local peaks of 21 at 1.4 eV and 11 at 5.1 eV. For light polarised in the direction in which the crystal conducts best, the ε₂ of the transitions between bands is already over 1 at 0.3 eV, the lowest energy that is looked at, so no onset is given. But it falls under 1 higher up. Counting only energies below 5 eV, it stays there longest from 0.58 eV, and that stretch ends at 0.86 eV. A clear window, in which it stays under 1 just above the plasmon, is looked for only where the plasmon lies under 5 eV.", "At 633 nm, by axis, ε is 1.9 + 17i along b, 2.0 + 18i along a and 6.9 + 8.2i perpendicular to the ab plane. Depending on the polarisation, the reflectance runs from 33 to 50%, a contrast of 17 points.", "Between 0.5 and 5 eV, a small sphere of it in water absorbs with its most prominent peak at 2.42 eV, where its cross-section for each volume is 23 μm² per μm³ and ε is −0.14 + 7.5i for the polarisation that absorbs most. By 5 eV that cross-section has risen further, to 39. The sphere's plasmon needs ε₁ near −3.5 and a small ε₂.", "From 6.06 eV to 6.73 eV, ε₁ is negative for one polarisation and positive for another, and that is the widest of several such stretches. But to count as hyperbolic it has to be larger in size than ε₂ in both, and no such range is 0.05 eV wide. Within that stretch it comes nearest at 6.28 eV, where ε is −2.7 + 5.8i along b and 0.61 + 7.3i perpendicular to the ab plane."]}, "run_times": {"this_property": ["r²SCAN single point with independent-particle optics (12 atoms, 192 k-points, 206 bands, k·p interpolation between the k-points): 76 s on 16 vCPUs (AMD EPYC)."]}}